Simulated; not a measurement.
{"formula": "Li3CeY2Se6", "space_group": "C2/m", "property": "effective masses", "method": {"name": "r²SCAN without spin–orbit coupling or phonons, as the bare bands' conductivity masses, averaged over each edge's carriers at 300 K", "program": "The DFT code and BoltzTraP2 26.3.1", "known_error": "We have no test on magnets or on bands as narrow as its holes', whose masses depend strongly on the functional, and whose real carriers often hop as small polarons."}, "notes": ["A carrier's mass is the harmonic mean over directions.", "The distance to the next band is the least at one k-point, among the states within 0.1 eV of the edge.", "A density-of-states mass is that of one band with both spins which would hold as many carriers.", "The moments are held in their order, which a real crystal may have lost at 300 K. Another order, even of nearly the same energy, can halve or double a heavy mass.", "Values are capped at 50 mₑ. A heavier mass is only rough, and the interpolation's noise can make it far too light.", "Coordinates of k are in the reciprocal axes of the conventional cell.", "The remaining notes are on the crystal's structure and ground state.", "r²SCAN leaves the 4f electron of trivalent Ce at the Fermi level, which can make an insulator a metal. A partly filled 4f shell has several states in r²SCAN, and a calculation can end in one that is up to 0.1 eV per atom above the lowest.", "Beside the open 4f shell of trivalent Ce, Eu or Yb, the gap in r²SCAN usually opens at the 4f levels, and was 4 to 8 times too narrow in our tests on five oxides.", "r²SCAN can choose the wrong magnetic order, or give one to a crystal that really has none."], "caution": "Some of these results are doubtful; see the notes after them.", "structure": {"cell": {"a": 7.147, "b": 12.383, "c": 6.921, "beta": 110.09}, "sites": [["Li", "2a", 0, 0, 0], ["Li", "4g", 0, 0.3302, 0], ["Ce", "2d", 0, 0.5, 0.5], ["Y", "4h", 0, 0.1665, 0.5], ["Se", "4i", 0.2417, 0, 0.7549], ["Se", "8j", 0.2444, 0.1715, 0.2471]], "relaxed_in": "r²SCAN", "starting_structure": "a calculated one from the Alexandria database"}, "values": {"electron_mass_mₑ": 0.63, "electron_masses_by_direction_mₑ": {"along b": 0.62, "across that direction": 0.63}, "electron_density_of_states_mass_mₑ": 0.9, "effective_density_of_conduction_states_at_300_K_per_cm3": 2.1e+19, "conduction_bottom_at": "zone-boundary point k = (0, 1, 0)", "distance_to_the_next_conduction_band_of_its_spin_eV": 0.15, "distance_to_the_conduction_bottom_of_the_other_spin_eV": 0.07, "hole_mass_mₑ": "over 50", "hole_masses_by_direction_mₑ": {"at 12° from c": "over 50", "at 12° from the normal to the bc plane": "over 50", "along b": "over 50"}, "hole_density_of_states_mass_mₑ": 23, "effective_density_of_valence_states_at_300_K_per_cm3": 2.8e+21, "valence_top_at": "zone-boundary point k = (0, 1, 0)", "distance_to_the_next_valence_band_of_its_spin_eV": 1.32, "distance_to_the_valence_top_of_the_other_spin_eV": 1.28}, "ground_state": {"method": "r²SCAN", "program": "dft", "energy_above_hull_meV_per_atom": 2, "magnetic_order": "ferromagnetic", "kind_of_order_is_decided_in_this_method": false}, "notes_on_the_results": {"notes": ["Holes, whose edge lies at the zone-boundary point k = (0, 1, 0): 530 mₑ at 12° from c, 950 at 12° from the normal to the bc plane and 1000 along b, with a harmonic mean of 760. Their density-of-states mass, that of one band with both spins which would hold as many carriers as all their valleys do, is 23.1 mₑ. At the edge's own wavevector, the next band of its spin lies 1.89 eV lower. Among the states within 0.1 eV of the edge, that vertical distance falls to about 1.32 eV. The other spin's edge lies about 1.28 eV lower.", "HSE06 puts the valence top at Γ, so the holes' masses may differ from these.", "The gap of these bands, 0.77 eV, is well under HSE06's, 2.41, so their edges may be other states than the real ones, or have other shapes.", "The conduction band may be cerium's 4f, which r²SCAN misplaces.", "The remaining notes are on the crystal's structure and ground state.", "The magnetic order is undecided, since the lowest states are too close to rank with confidence."]}, "run_times": {"this_property": ["r²SCAN single point with band energies, 6 runs (12 atoms, 160 k-points, spin-polarised): from 90 s (bands at 56 k-points) to 2.4 min (bands at 320 k-points) on 16 vCPUs (Intel Xeon), summing to 12 min.", "BoltzTraP2, band interpolation and Boltzmann transport (12 atoms, 8 bands, 576 irreducible k-points): 22 s on 4 vCPUs (AMD EPYC).", "Together these used 3.1 vCPU-hours."]}}